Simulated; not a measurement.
{"formula": "SrMn3(PO4)3", "space_group": "Imma", "property": "a calculation that gave no result", "of": {"calculation": "a search for hops corrected by DFT", "settings": {"ion": "Sr", "by": "interstitial", "directions": 1}}, "method": {"name": "a search for hops corrected by DFT, for the crystal as relaxed in r²SCAN+U (U = 1.7 eV on Mn)", "program": "UPET 0.3.1, and the DFT code"}, "notes": ["The remaining notes are on the crystal's structure and ground state.", "In our tests on oxides of divalent Mn or Ni, the gap in r²SCAN with a U was mostly too narrow, by up to 1.8 eV.", "r²SCAN+U can choose the wrong magnetic order, or give one to a crystal that really has none."], "structure": {"cell": {"a": 10.303, "b": 13.914, "c": 6.633}, "sites": [["Sr", "4e", 0, 0.25, 0.3948], ["Mn", "4a", 0, 0, 0], ["Mn", "8g", 0.25, 0.6323, 0.25], ["P", "4e", 0, 0.25, 0.9087], ["P", "8g", 0.25, 0.0734, 0.25], ["O", "8h", 0, 0.1604, 0.0411], ["O", "8i", 0.1173, 0.25, 0.7614], ["O", "16j", 0.1387, -0.0006, 0.1983], ["O", "16j", 0.2053, 0.1338, 0.4279]], "relaxed_in": "r²SCAN+U (U = 1.7 eV on Mn)", "starting_structure": "a measured one from the Crystallography Open Database"}, "ground_state": {"method": "r²SCAN+U", "program": "dft", "energy_above_hull_meV_per_atom": 0, "magnetic_order": "antiferromagnetic"}, "notes_on_the_results": {"notes": ["No barrier is given for interstitial Sr, since DFT didn't settle the saddle in 10 steps from the learned potential's structure. The search ran in the learned potential PET-OMat, in a supercell of 152 atoms that repeats every 12.3 Å, with the crystal's lattice held. The interstitial is made by adding Sr²⁺, against a uniform background charge. As the potential relaxes it, without DFT, the interstitial is at (0.00, 0.00, 0.50), with 8 O at 2.49 to 2.67 Å, 4 P at 3.21 Å and 6 Mn at 3.50 to 3.68 Å. Energies are counted from the interstitial's lowest form, and the potential's values, with the same correction for the cell's size, are in brackets. Those values, all of the potential's other figures below and the lengths of the hops come from structures that the potential relaxed and DFT didn't. The hop calculated in r²SCAN+U is one in which 2 atoms move together, by 3.55 and 3.55 Å, with its saddle at 0.76 eV (0.61). DFT's steps broke off before they had settled the saddle at 0.76 eV, so that energy is only the last step's, and is no result. The potential's own energies, on structures that it relaxed and DFT didn't, give 0.61 eV. Taken as they stand, DFT's give a path along b at 0.76 eV, which includes −0.05 eV for the cell's size, from structures that the potential relaxed and DFT didn't. That figure comes from a run that broke down, so it is no result. In the supercell the potential has 0.66 eV for the saddle that limits its own easiest path, and on the same structures, with no atom moved, a second potential, MACE-MPA-0, has 0.59 eV."]}, "run_times": {"this_calculation": ["The learned potential PET-OMat, relaxations and nudged elastic bands for an interstitial's hops, then single points of the smaller cell in MACE-MPA-0 (153 atoms, at least 2 paths, minima and saddles relaxed again with 305 atoms): 44 min on 16 vCPUs (AMD EPYC).", "The learned potential PET-OMat, finite-difference Hessian to precondition DFT's steps, 2 runs (153 atoms): 4.0 to 4.1 min each on 4 vCPUs (AMD EPYC).", "r²SCAN+U single point, 15 runs (153 atoms, 4 k-points, spin-polarised, charged cell): 58 s to 1.9 min each on 16 vCPUs, summing to 19 min.", "Together these used 17 vCPU-hours."]}}